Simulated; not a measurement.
{"series": "Core levels of the products of the adsorption of Ta(NMe2)5 on hydroxylated crystalline oxides", "what_changes": "the oxide", "about": "These values are gathered from the members' own records, and the series may have further members that aren't given here. A pair of members is compared in the methods that have both. The methods disagree on it if two put it in opposite orders, each by more than any stated margin, and it's otherwise too close to tell if one is within that margin. Signs are counted likewise. A percentage is null where the mean size is within the margin. Agreement between methods doesn't show that they're right.", "quantities": [{"quantity": "Ta 4f7/2 binding energy from the clean face's vacuum level, in eV", "methods_and_checks": ["Plane-wave PAW DFT in VASP 6.6.1, as the difference of total energies with and without a core hole, corrected on a surface for the hole's periodic images. Each functional takes the same structure, which r²SCAN+rVV10 in our DFT code relaxed, mostly from a learned potential's proposal. Each element's binding energies are tied to one measured line, so the functionals' agreement on their size shows little, and it's their changes between members that test them. The runs have a frozen core, and on our test molecules r²SCAN's 2p shifts of Al, Si, P and S were on average 6 to 7% larger than all-electron PySCF's, by up to 0.6 eV, and some metals' were off by as large a share or more. A small shift whose initial- and final-state parts nearly cancel can be off by a larger one. A member with unlike atoms of an element gives the sort that its note names. Unless the quantity names an element, that atom can be of another element from one member to the next, as the one that binds comes first. Outside metals each face has its own zero, its vacuum level, so a change of binding energy between faces includes that of their potentials, and spectra wouldn't show it as it stands. Members can differ in their site and coverage, and their own records have the known errors."], "members": [{"member": "α-cristobalite SiO₂(101) with 4.9 single silanols per nm²", "note": "4f7/2 of Ta in C10H31N5Ta, bonded to 5 N, and to O of the surface; its sort is unchecked against measurements", "r²SCAN": 30.41, "HSE06": 30.43, "PBEsol": 29.84}, {"member": "hydroxylated anatase TiO₂(001), with 4.7 terminal OH per nm²", "note": "4f7/2 of Ta in C10H31N5Ta, bonded to 5 N, and to O of the surface; its sort is unchecked against measurements", "r²SCAN": 29.84, "HSE06": 29.83, "PBEsol": 29.31}, {"member": "hydroxylated monoclinic ZrO₂(-111), with 4.5 bridging OH per nm²", "note": "4f7/2 of Ta in C10H31N5Ta, bonded to 5 N, and to O of the surface; its sort is unchecked against measurements", "r²SCAN": 29.51, "HSE06": 29.5, "PBEsol": 28.95}, {"member": "hydroxylated monoclinic HfO₂(-111), with 2.3 terminal OH and 2.3 bridging OH per nm²", "note": "4f7/2 of Ta in C10H31N5Ta, bonded to 5 N, and to O of the surface; its sort is unchecked against measurements", "r²SCAN": 29.54, "HSE06": 29.53, "PBEsol": 28.99}], "agreement": {"margin": 0.1, "all methods": {"on_each_member's_sign": {"agree": 4, "disagree": 0}, "on_each_pair's_order": {"agree": 5, "disagree": 0, "too_close_to_tell": 1}}, "HSE06 against r²SCAN": {"on_each_member's_sign": {"agree": 4, "disagree": 0}, "on_each_pair's_order": {"agree": 5, "disagree": 0, "too_close_to_tell": 1}, "mean_difference": -0.0025, "mean_absolute_difference_as_percent_of_the_mean_size": 0.0, "mean_absolute_difference_in_changes_between_members_as_percent_of_their_mean_size": 3.0}, "PBEsol against r²SCAN": {"on_each_member's_sign": {"agree": 4, "disagree": 0}, "on_each_pair's_order": {"agree": 5, "disagree": 0, "too_close_to_tell": 1}, "mean_difference": -0.553, "mean_absolute_difference_as_percent_of_the_mean_size": 1.9, "mean_absolute_difference_in_changes_between_members_as_percent_of_their_mean_size": 4.3}}}, {"quantity": "shift from free Ta(NMe2)5's Ta bonded to 5 N, in eV", "methods_and_checks": ["Plane-wave PAW DFT in VASP 6.6.1, as the difference of total energies with and without a core hole, corrected on a surface for the hole's periodic images. Each functional takes the same structure, which r²SCAN+rVV10 in our DFT code relaxed, mostly from a learned potential's proposal. Each element's binding energies are tied to one measured line, so the functionals' agreement on their size shows little, and it's their changes between members that test them. The runs have a frozen core, and on our test molecules r²SCAN's 2p shifts of Al, Si, P and S were on average 6 to 7% larger than all-electron PySCF's, by up to 0.6 eV, and some metals' were off by as large a share or more. A small shift whose initial- and final-state parts nearly cancel can be off by a larger one. A member with unlike atoms of an element gives the sort that its note names. Unless the quantity names an element, that atom can be of another element from one member to the next, as the one that binds comes first. Outside metals each face has its own zero, its vacuum level, so a change of binding energy between faces includes that of their potentials, and spectra wouldn't show it as it stands. Members can differ in their site and coverage, and their own records have the known errors."], "members": [{"member": "α-cristobalite SiO₂(101) with 4.9 single silanols per nm²", "note": "4f7/2 of Ta in C10H31N5Ta, bonded to 5 N, and to O of the surface; counted from free Ta(NMe2)5's Ta bonded to 5 N; its sort is unchecked against measurements", "r²SCAN": 1.03, "HSE06": 1.09, "PBEsol": 0.95}, {"member": "hydroxylated anatase TiO₂(001), with 4.7 terminal OH per nm²", "note": "4f7/2 of Ta in C10H31N5Ta, bonded to 5 N, and to O of the surface; counted from free Ta(NMe2)5's Ta bonded to 5 N; its sort is unchecked against measurements", "r²SCAN": 0.47, "HSE06": 0.49, "PBEsol": 0.42}, {"member": "hydroxylated monoclinic ZrO₂(-111), with 4.5 bridging OH per nm²", "note": "4f7/2 of Ta in C10H31N5Ta, bonded to 5 N, and to O of the surface; counted from free Ta(NMe2)5's Ta bonded to 5 N; its sort is unchecked against measurements", "r²SCAN": 0.14, "HSE06": 0.16, "PBEsol": 0.05}, {"member": "hydroxylated monoclinic HfO₂(-111), with 2.3 terminal OH and 2.3 bridging OH per nm²", "note": "4f7/2 of Ta in C10H31N5Ta, bonded to 5 N, and to O of the surface; counted from free Ta(NMe2)5's Ta bonded to 5 N; its sort is unchecked against measurements", "r²SCAN": 0.17, "HSE06": 0.19, "PBEsol": 0.09}], "agreement": {"margin": 0.1, "all methods": {"on_each_member's_sign": {"agree": 2, "disagree": 0, "too_close_to_tell": 2}, "on_each_pair's_order": {"agree": 5, "disagree": 0, "too_close_to_tell": 1}}, "HSE06 against r²SCAN": {"on_each_member's_sign": {"agree": 4, "disagree": 0}, "on_each_pair's_order": {"agree": 5, "disagree": 0, "too_close_to_tell": 1}, "mean_difference": 0.03, "mean_absolute_difference_as_percent_of_the_mean_size": 6.6, "mean_absolute_difference_in_changes_between_members_as_percent_of_their_mean_size": 4.0}, "PBEsol against r²SCAN": {"on_each_member's_sign": {"agree": 2, "disagree": 0, "too_close_to_tell": 2}, "on_each_pair's_order": {"agree": 5, "disagree": 0, "too_close_to_tell": 1}, "mean_difference": -0.075, "mean_absolute_difference_as_percent_of_the_mean_size": 16.6, "mean_absolute_difference_in_changes_between_members_as_percent_of_their_mean_size": 4.0}}}, {"quantity": "N 1s binding energy from the clean face's vacuum level, in eV", "methods_and_checks": ["Plane-wave PAW DFT in VASP 6.6.1, as the difference of total energies with and without a core hole, corrected on a surface for the hole's periodic images. Each functional takes the same structure, which r²SCAN+rVV10 in our DFT code relaxed, mostly from a learned potential's proposal. Each element's binding energies are tied to one measured line, so the functionals' agreement on their size shows little, and it's their changes between members that test them. The runs have a frozen core, and on our test molecules r²SCAN's 2p shifts of Al, Si, P and S were on average 6 to 7% larger than all-electron PySCF's, by up to 0.6 eV, and some metals' were off by as large a share or more. A small shift whose initial- and final-state parts nearly cancel can be off by a larger one. A member with unlike atoms of an element gives the sort that its note names. Unless the quantity names an element, that atom can be of another element from one member to the next, as the one that binds comes first. Outside metals each face has its own zero, its vacuum level, so a change of binding energy between faces includes that of their potentials, and spectra wouldn't show it as it stands. Members can differ in their site and coverage, and their own records have the known errors."], "members": [{"member": "α-cristobalite SiO₂(101) with 4.9 single silanols per nm²", "note": "1s of N in C10H31N5Ta, bonded to H, 2 C and Ta; its sort is unchecked against measurements", "r²SCAN": 405.12, "HSE06": 405.21, "PBEsol": 405.14}, {"member": "hydroxylated anatase TiO₂(001), with 4.7 terminal OH per nm²", "note": "1s of N in C10H31N5Ta, bonded to H, 2 C and Ta; its sort is unchecked against measurements", "r²SCAN": 404.93, "HSE06": 405.0, "PBEsol": 404.98}, {"member": "hydroxylated monoclinic ZrO₂(-111), with 4.5 bridging OH per nm²", "note": "1s of N in C10H31N5Ta, bonded to H, 2 C and Ta; its sort is unchecked against measurements", "r²SCAN": 404.21, "HSE06": 404.3, "PBEsol": 404.26}, {"member": "hydroxylated monoclinic HfO₂(-111), with 2.3 terminal OH and 2.3 bridging OH per nm²", "note": "1s of N in C10H31N5Ta, bonded to H, 2 C and Ta; its sort is unchecked against measurements", "r²SCAN": 404.62, "HSE06": 404.68, "PBEsol": 404.61}], "agreement": {"margin": 0.1, "all methods": {"on_each_member's_sign": {"agree": 4, "disagree": 0}, "on_each_pair's_order": {"agree": 6, "disagree": 0}}, "HSE06 against r²SCAN": {"on_each_member's_sign": {"agree": 4, "disagree": 0}, "on_each_pair's_order": {"agree": 6, "disagree": 0}, "mean_difference": 0.0775, "mean_absolute_difference_as_percent_of_the_mean_size": 0.0, "mean_absolute_difference_in_changes_between_members_as_percent_of_their_mean_size": 3.6}, "PBEsol against r²SCAN": {"on_each_member's_sign": {"agree": 4, "disagree": 0}, "on_each_pair's_order": {"agree": 6, "disagree": 0}, "mean_difference": 0.0275, "mean_absolute_difference_as_percent_of_the_mean_size": 0.0, "mean_absolute_difference_in_changes_between_members_as_percent_of_their_mean_size": 6.9}}}, {"quantity": "shift from free Ta(NMe2)5's N bonded to 2 C and Ta, in eV", "methods_and_checks": ["Plane-wave PAW DFT in VASP 6.6.1, as the difference of total energies with and without a core hole, corrected on a surface for the hole's periodic images. Each functional takes the same structure, which r²SCAN+rVV10 in our DFT code relaxed, mostly from a learned potential's proposal. Each element's binding energies are tied to one measured line, so the functionals' agreement on their size shows little, and it's their changes between members that test them. The runs have a frozen core, and on our test molecules r²SCAN's 2p shifts of Al, Si, P and S were on average 6 to 7% larger than all-electron PySCF's, by up to 0.6 eV, and some metals' were off by as large a share or more. A small shift whose initial- and final-state parts nearly cancel can be off by a larger one. A member with unlike atoms of an element gives the sort that its note names. Unless the quantity names an element, that atom can be of another element from one member to the next, as the one that binds comes first. Outside metals each face has its own zero, its vacuum level, so a change of binding energy between faces includes that of their potentials, and spectra wouldn't show it as it stands. Members can differ in their site and coverage, and their own records have the known errors."], "members": [{"member": "α-cristobalite SiO₂(101) with 4.9 single silanols per nm²", "note": "1s of N in C10H31N5Ta, bonded to H, 2 C and Ta; counted from free Ta(NMe2)5's N bonded to 2 C and Ta (the mean of 5 such atoms, at 402.88 eV in r²SCAN, which lie from 402.74 to 403.32); its sort is unchecked against measurements", "r²SCAN": 2.24, "HSE06": 2.27, "PBEsol": 2.08}, {"member": "hydroxylated anatase TiO₂(001), with 4.7 terminal OH per nm²", "note": "1s of N in C10H31N5Ta, bonded to H, 2 C and Ta; counted from free Ta(NMe2)5's N bonded to 2 C and Ta (the mean of 5 such atoms, at 402.88 eV in r²SCAN, which lie from 402.74 to 403.32); its sort is unchecked against measurements", "r²SCAN": 2.05, "HSE06": 2.06, "PBEsol": 1.92}, {"member": "hydroxylated monoclinic ZrO₂(-111), with 4.5 bridging OH per nm²", "note": "1s of N in C10H31N5Ta, bonded to H, 2 C and Ta; counted from free Ta(NMe2)5's N bonded to 2 C and Ta (the mean of 5 such atoms, at 402.88 eV in r²SCAN, which lie from 402.74 to 403.32); its sort is unchecked against measurements", "r²SCAN": 1.33, "HSE06": 1.36, "PBEsol": 1.2}, {"member": "hydroxylated monoclinic HfO₂(-111), with 2.3 terminal OH and 2.3 bridging OH per nm²", "note": "1s of N in C10H31N5Ta, bonded to H, 2 C and Ta; counted from free Ta(NMe2)5's N bonded to 2 C and Ta (the mean of 5 such atoms, at 402.88 eV in r²SCAN, which lie from 402.74 to 403.32); its sort is unchecked against measurements", "r²SCAN": 1.74, "HSE06": 1.74, "PBEsol": 1.56}], "agreement": {"margin": 0.1, "all methods": {"on_each_member's_sign": {"agree": 4, "disagree": 0}, "on_each_pair's_order": {"agree": 6, "disagree": 0}}, "HSE06 against r²SCAN": {"on_each_member's_sign": {"agree": 4, "disagree": 0}, "on_each_pair's_order": {"agree": 6, "disagree": 0}, "mean_difference": 0.0175, "mean_absolute_difference_as_percent_of_the_mean_size": 1.0, "mean_absolute_difference_in_changes_between_members_as_percent_of_their_mean_size": 3.6}, "PBEsol against r²SCAN": {"on_each_member's_sign": {"agree": 4, "disagree": 0}, "on_each_pair's_order": {"agree": 6, "disagree": 0}, "mean_difference": -0.15, "mean_absolute_difference_as_percent_of_the_mean_size": 8.2, "mean_absolute_difference_in_changes_between_members_as_percent_of_their_mean_size": 5.9}}}, {"quantity": "C 1s binding energy from the clean face's vacuum level, in eV", "methods_and_checks": ["Plane-wave PAW DFT in VASP 6.6.1, as the difference of total energies with and without a core hole, corrected on a surface for the hole's periodic images. Each functional takes the same structure, which r²SCAN+rVV10 in our DFT code relaxed, mostly from a learned potential's proposal. Each element's binding energies are tied to one measured line, so the functionals' agreement on their size shows little, and it's their changes between members that test them. The runs have a frozen core, and on our test molecules r²SCAN's 2p shifts of Al, Si, P and S were on average 6 to 7% larger than all-electron PySCF's, by up to 0.6 eV, and some metals' were off by as large a share or more. A small shift whose initial- and final-state parts nearly cancel can be off by a larger one. A member with unlike atoms of an element gives the sort that its note names. Unless the quantity names an element, that atom can be of another element from one member to the next, as the one that binds comes first. Outside metals each face has its own zero, its vacuum level, so a change of binding energy between faces includes that of their potentials, and spectra wouldn't show it as it stands. Members can differ in their site and coverage, and their own records have the known errors."], "members": [{"member": "α-cristobalite SiO₂(101) with 4.9 single silanols per nm²", "note": "1s of C in C10H31N5Ta, bonded to 3 H and N; its sort is unchecked against measurements", "r²SCAN": 290.88, "HSE06": 290.91, "PBEsol": 290.83}, {"member": "hydroxylated anatase TiO₂(001), with 4.7 terminal OH per nm²", "note": "1s of C in C10H31N5Ta, bonded to 3 H and N; its sort is unchecked against measurements", "r²SCAN": 290.66, "HSE06": 290.7, "PBEsol": 290.61}, {"member": "hydroxylated monoclinic ZrO₂(-111), with 4.5 bridging OH per nm²", "note": "1s of C in C10H31N5Ta, bonded to 3 H and N; its sort is unchecked against measurements", "r²SCAN": 290.43, "HSE06": 290.45, "PBEsol": 290.35}, {"member": "hydroxylated monoclinic HfO₂(-111), with 2.3 terminal OH and 2.3 bridging OH per nm²", "note": "1s of C in C10H31N5Ta, bonded to 3 H and N; its sort is unchecked against measurements", "r²SCAN": 290.03, "HSE06": 290.06, "PBEsol": 289.95}], "agreement": {"margin": 0.1, "all methods": {"on_each_member's_sign": {"agree": 4, "disagree": 0}, "on_each_pair's_order": {"agree": 6, "disagree": 0}}, "HSE06 against r²SCAN": {"on_each_member's_sign": {"agree": 4, "disagree": 0}, "on_each_pair's_order": {"agree": 6, "disagree": 0}, "mean_difference": 0.03, "mean_absolute_difference_as_percent_of_the_mean_size": 0.0, "mean_absolute_difference_in_changes_between_members_as_percent_of_their_mean_size": 2.2}, "PBEsol against r²SCAN": {"on_each_member's_sign": {"agree": 4, "disagree": 0}, "on_each_pair's_order": {"agree": 6, "disagree": 0}, "mean_difference": -0.065, "mean_absolute_difference_as_percent_of_the_mean_size": 0.0, "mean_absolute_difference_in_changes_between_members_as_percent_of_their_mean_size": 4.3}}}, {"quantity": "shift from free Ta(NMe2)5's C bonded to 3 H and N, in eV", "methods_and_checks": ["Plane-wave PAW DFT in VASP 6.6.1, as the difference of total energies with and without a core hole, corrected on a surface for the hole's periodic images. Each functional takes the same structure, which r²SCAN+rVV10 in our DFT code relaxed, mostly from a learned potential's proposal. Each element's binding energies are tied to one measured line, so the functionals' agreement on their size shows little, and it's their changes between members that test them. The runs have a frozen core, and on our test molecules r²SCAN's 2p shifts of Al, Si, P and S were on average 6 to 7% larger than all-electron PySCF's, by up to 0.6 eV, and some metals' were off by as large a share or more. A small shift whose initial- and final-state parts nearly cancel can be off by a larger one. A member with unlike atoms of an element gives the sort that its note names. Unless the quantity names an element, that atom can be of another element from one member to the next, as the one that binds comes first. Outside metals each face has its own zero, its vacuum level, so a change of binding energy between faces includes that of their potentials, and spectra wouldn't show it as it stands. Members can differ in their site and coverage, and their own records have the known errors."], "members": [{"member": "α-cristobalite SiO₂(101) with 4.9 single silanols per nm²", "note": "1s of C in C10H31N5Ta, bonded to 3 H and N; counted from free Ta(NMe2)5's C bonded to 3 H and N; its sort is unchecked against measurements", "r²SCAN": 0.21, "HSE06": 0.22, "PBEsol": 0.18}, {"member": "hydroxylated anatase TiO₂(001), with 4.7 terminal OH per nm²", "note": "1s of C in C10H31N5Ta, bonded to 3 H and N; counted from free Ta(NMe2)5's C bonded to 3 H and N; its sort is unchecked against measurements", "r²SCAN": -0.01, "HSE06": 0.01, "PBEsol": -0.04}, {"member": "hydroxylated monoclinic ZrO₂(-111), with 4.5 bridging OH per nm²", "note": "1s of C in C10H31N5Ta, bonded to 3 H and N; counted from free Ta(NMe2)5's C bonded to 3 H and N; its sort is unchecked against measurements", "r²SCAN": -0.24, "HSE06": -0.24, "PBEsol": -0.3}, {"member": "hydroxylated monoclinic HfO₂(-111), with 2.3 terminal OH and 2.3 bridging OH per nm²", "note": "1s of C in C10H31N5Ta, bonded to 3 H and N; counted from free Ta(NMe2)5's C bonded to 3 H and N; its sort is unchecked against measurements", "r²SCAN": -0.64, "HSE06": -0.63, "PBEsol": -0.69}], "agreement": {"margin": 0.1, "all methods": {"on_each_member's_sign": {"agree": 3, "disagree": 0, "too_close_to_tell": 1}, "on_each_pair's_order": {"agree": 6, "disagree": 0}}, "HSE06 against r²SCAN": {"on_each_member's_sign": {"agree": 3, "disagree": 0, "too_close_to_tell": 1}, "on_each_pair's_order": {"agree": 6, "disagree": 0}, "mean_difference": 0.01, "mean_absolute_difference_as_percent_of_the_mean_size": 3.6, "mean_absolute_difference_in_changes_between_members_as_percent_of_their_mean_size": 2.2}, "PBEsol against r²SCAN": {"on_each_member's_sign": {"agree": 3, "disagree": 0, "too_close_to_tell": 1}, "on_each_pair's_order": {"agree": 6, "disagree": 0}, "mean_difference": -0.0425, "mean_absolute_difference_as_percent_of_the_mean_size": 15.5, "mean_absolute_difference_in_changes_between_members_as_percent_of_their_mean_size": 4.0}}}, {"quantity": "shift from the substrate's own line, of a surface atom that the species has changed, in eV", "methods_and_checks": ["Plane-wave PAW DFT in VASP 6.6.1, as the difference of total energies with and without a core hole, corrected on a surface for the hole's periodic images. Each functional takes the same structure, which r²SCAN+rVV10 in our DFT code relaxed, mostly from a learned potential's proposal. Each element's binding energies are tied to one measured line, so the functionals' agreement on their size shows little, and it's their changes between members that test them. The runs have a frozen core, and on our test molecules r²SCAN's 2p shifts of Al, Si, P and S were on average 6 to 7% larger than all-electron PySCF's, by up to 0.6 eV, and some metals' were off by as large a share or more. A small shift whose initial- and final-state parts nearly cancel can be off by a larger one. A member with unlike atoms of an element gives the sort that its note names. Unless the quantity names an element, that atom can be of another element from one member to the next, as the one that binds comes first. Outside metals each face has its own zero, its vacuum level, so a change of binding energy between faces includes that of their potentials, and spectra wouldn't show it as it stands. Members can differ in their site and coverage, and their own records have the known errors."], "members": [{"member": "α-cristobalite SiO₂(101) with 4.9 single silanols per nm²", "note": "1s of surface O bonded to Si, and to Ta of the species; its sort is unchecked against measurements", "r²SCAN": -1.65, "HSE06": -1.64, "PBEsol": -1.6}, {"member": "hydroxylated anatase TiO₂(001), with 4.7 terminal OH per nm²", "note": "1s of surface O bonded to Ti, and to Ta of the species; its sort is unchecked against measurements", "r²SCAN": -0.36, "HSE06": -0.44, "PBEsol": -0.28}, {"member": "hydroxylated monoclinic ZrO₂(-111), with 4.5 bridging OH per nm²", "note": "1s of surface O bonded to H and Zr, and to Ta of the species; its sort is unchecked against measurements", "r²SCAN": 1.08, "HSE06": 1.1, "PBEsol": 0.91}, {"member": "hydroxylated monoclinic HfO₂(-111), with 2.3 terminal OH and 2.3 bridging OH per nm²", "note": "1s of surface O bonded to Hf, and to Ta of the species; its sort is unchecked against measurements", "r²SCAN": -0.79, "HSE06": -0.83, "PBEsol": -0.81}], "agreement": {"margin": 0.1, "all methods": {"on_each_member's_sign": {"agree": 4, "disagree": 0}, "on_each_pair's_order": {"agree": 6, "disagree": 0}}, "HSE06 against r²SCAN": {"on_each_member's_sign": {"agree": 4, "disagree": 0}, "on_each_pair's_order": {"agree": 6, "disagree": 0}, "mean_difference": -0.0225, "mean_absolute_difference_as_percent_of_the_mean_size": 3.9, "mean_absolute_difference_in_changes_between_members_as_percent_of_their_mean_size": 4.1}, "PBEsol against r²SCAN": {"on_each_member's_sign": {"agree": 4, "disagree": 0}, "on_each_pair's_order": {"agree": 6, "disagree": 0}, "mean_difference": -0.015, "mean_absolute_difference_as_percent_of_the_mean_size": 8.2, "mean_absolute_difference_in_changes_between_members_as_percent_of_their_mean_size": 9.5}}}]}